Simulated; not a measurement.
{"formula": "BaSrBiSbO6", "space_group": "R3", "property": "band gap", "method": {"name": "HSE06, without phonons or spin–orbit coupling, but for the values that name the coupling", "program": "our DFT code", "known_error": "In our tests on 56 compounds of Tl, Pb or Bi, HSE06 without spin–orbit coupling missed the measured gap by 0.5 eV on average, and was usually too wide."}, "notes": ["The change that spin–orbit coupling makes to the gap is from HSE06 made self-consistent with it.", "In our tests on 16 gaps under 4 eV, HSE06 with the coupling was 0.2 eV narrower than measured on average, and it can be 1 eV narrower in an ionic crystal.", "Coordinates of k are in the reciprocal axes of the conventional cell."], "values": {"band_gap_eV": 3.1, "gap_type": "indirect", "valence_top_at": "zone-boundary point k = (0, 0.5, 1)", "conduction_bottom_at": "zone-boundary point k = (0.5, 0, 0.5)", "least_direct_gap_eV": 3.99, "least_direct_gap_at": "zone-boundary point k = (0.5, 0, 0.5)", "band_gap_with_spin_orbit_eV": 2.81, "least_direct_gap_with_spin_orbit_eV": 3.7}, "structure": {"cell": {"a": 6.05, "c": 14.47}, "sites": [["Ba", "3a", 0, 0, 0], ["Sr", "3a", 0, 0, 0.4884], ["Bi", "3a", 0, 0, 0.7485], ["Sb", "3a", 0, 0, 0.2491], ["O", "9b", 0.0333, 0.5758, 0.9984], ["O", "9b", 0.1036, 0.3654, 0.8382]], "relaxed_in": "r²SCAN", "starting_structure": "a calculated one from the Materials Project"}, "ground_state": {"method": "r²SCAN", "program": "our DFT code", "energy_above_hull_meV_per_atom": 21, "band_gap_eV": 2.55, "band_gap_with_spin_orbit_eV": 2.27, "magnetic_order": "none"}, "repeats": [{"of": "relaxation and ground state", "report": ["VASP relaxed BaSrBiSbO₆ again in r²SCAN, from our DFT code's structure but with its own starting spins, with VASP's own PAW files and energies of the elements. Our DFT code's values are in brackets.", "It has space group R3, with a = 6.053 Å (6.050 Å), c = 14.478 Å (14.470 Å), and no atom shifted by more than 0.005 Å within the cell.", "Formation energy: −2.220 eV per atom (−2.221).", "Volume: 15.32 Å³ per atom (15.29).", "Gap in HSE06: 3.09 eV (3.10).", "Gap in r²SCAN: 2.52 eV (2.55).", "For the gap, VASP ran HSE06 on a coarse k-mesh. Its gap is corrected by the change in our DFT code's from that mesh to the ground state's, which is +0.01 eV."], "run_times": {"this_calculation": ["The learned potential PET-OMat, finite-difference Hessian to precondition DFT's relaxation (10 atoms): 12 s on 4 vCPUs (AMD EPYC).", "Our DFT code, HSE06 single point with band energies (10 atoms, 16 k-points, bands at 2 k-points): 28 s on 16 vCPUs (Intel Xeon)."]}}], "run_times": {"this_property": ["Our DFT code, HSE06 single point with band energies, 2 runs (10 atoms): 14 s (3×3×3 k-mesh, bands at 3 k-points) and 27 s (4×4×4 k-mesh, bands at 1 k-point) on 16 vCPUs (AMD EPYC).", "Our DFT code, HSE06+SOC single point with band energies (10 atoms, 3×3×3 k-mesh, bands at 3 k-points): 87 s on 16 vCPUs (AMD EPYC).", "Together these used 34 vCPU-minutes."]}}